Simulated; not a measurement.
{"formula": "ScCo2", "space_group": "Fd-3m", "property": "surface energy and work function", "of": {"face": "(1 1 1)", "terminations": ["Co, with Sc at 0.50 Å beneath it as cut", "Sc, with 3 Co at 1.49 Å beneath it as cut"]}, "method": {"name": "r²SCAN on a slab", "program": "dft", "known_error": "In our r²SCAN tests on four faces of Fe and Ni, work functions were 0.25 to 1.0 eV too low, and Fe's mean surface energy matched measurement; other magnets' are untested."}, "notes": ["The slab was started in the crystal's magnetic order, and no other was tried at the face.", "The surface stress is rough: in our test on one face of a metal, it went from 0.8 to 1.9 N/m with the mesh and the thickness.", "The moments are sizes, for each element's outermost atoms, however deep those lie. Each is within a sphere whose radius is about 0.4 of its atom's shortest bond, so a change in that bond at the face changes the value by that alone.", "The cut breaks 43.7 Sc–Co (2.86 Å), 14.6 Co–Co (2.44 Å) and 14.6 Sc–Sc (2.99 Å) bonds per nm², for the two new faces together.", "The slab's two sides differ, so its energy and stress are their means, and any pair of numbers is in the order of the terminations.", "The slab is bare and stoichiometric. A learned potential (PET-OMat) chose its cut and starting positions, from which r²SCAN relaxed it, with its middle held. A reconstruction may have been missed, and no other thickness was tried.", "The remaining notes are on the crystal's structure and ground state.", "r²SCAN can give a metal moments that are too large, or that the real one lacks, and can choose the wrong order."], "values": {"mean_surface_energy_J_per_m2": 2.05, "work_function_eV": [3.42, 2.5], "mean_tensile_surface_stress_averaged_over_directions_N_per_m": 2.5, "outer_atoms_move_out_from_slab_middle_A": [{"Co": -0.22}, {"Sc": -0.06}], "moment_within_spheres_of_topmost_atoms_μB": [{"Co": 1.9, "Sc": 0.42}, {"Co": 1.71, "Sc": 0.5}], "their_moment_within_spheres_in_the_crystal_μB": [{"Co": 1.53, "Sc": 0.43}, {"Co": 1.53, "Sc": 0.43}]}, "structure": {"origin_choice": 2, "cell": {"a": 6.897}, "sites": [["Sc", "8a", 0.125, 0.125, 0.125], ["Co", "16d", 0.5, 0.5, 0.5]], "relaxed_in": "r²SCAN", "starting_structure": "a measured one from the Crystallography Open Database", "slab": {"atoms": 18, "thickness_A": 11.9, "surface_cell": {"a": 4.88, "b": 4.88, "gamma": 120.0}}}, "ground_state": {"method": "r²SCAN", "program": "dft", "energy_above_hull_meV_per_atom": 0, "magnetic_order": "ferromagnetic"}, "notes_on_the_results": {"notes": ["Another cut of this face gives 2.01 J/m²."]}, "run_times": {"this_property": ["The learned potential PET-OMat, first guess at the structure, which DFT may not use (6 atoms): 7 s on 4 vCPUs (Intel Xeon).", "The learned potential PET-OMat, screening and relaxations of candidate slabs, 3 runs (at most 96 atoms): from 32 s (1 face) to 98 s (7 faces) on 16 vCPUs (Intel Xeon), summing to 3.0 min.", "r²SCAN relaxation in a fixed cell (18 atoms, 64 k-points, spin-polarised, cell with vacuum, 4 steps): 3.1 min on 4 vCPUs (Intel Xeon Platinum 8488C).", "r²SCAN relaxation in a fixed cell, 6 runs (spin-polarised, cell with vacuum): from 66 s (18 atoms, 64 k-points, 5 steps) to 10 min (60 atoms, 24 k-points, 6 steps) on 16 vCPUs, summing to 25 min.", "r²SCAN relaxation in a fixed cell (30 atoms, 48 k-points, spin-polarised, cell with vacuum, 6 steps): 8 s on one H100 GPU.", "r²SCAN single point, 4 runs (spin-polarised): from 87 s (18 atoms, 144 k-points, cell with vacuum) to 9.1 min (6 atoms, 2,592 k-points) on 4 vCPUs, summing to 14 min.", "r²SCAN single point, 10 runs (spin-polarised): from 39 s (12 atoms, 1,216 k-points) to 10 min (60 atoms, 48 k-points, cell with vacuum) on 16 vCPUs, summing to 30 min.", "r²SCAN single point (30 atoms, 96 k-points, spin-polarised, cell with vacuum): 7 s on one H100 GPU.", "Together these used 17 vCPU-hours and 15 s of an H100.", "These runs were for 8 cuts of its faces together."]}}